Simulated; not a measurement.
{"formula": "RbSrSbCl6", "space_group": "P312", "property": "spin–orbit splittings at the band edges", "method": {"name": "r²SCAN with spin–orbit coupling", "program": "dft", "known_error": "In our tests on 11 semiconductors with no atom heavier than tellurium, r²SCAN's split-off energies were typically 5% under the measured ones (in Carrier and Wei, arXiv:cond-mat/0403409), while its gaps are usually too narrow, and its spin splittings have had only one test against measurement (Sakano et al., arXiv:1205.3005)."}, "notes": ["The bands, and so the gap, were made self-consistent with spin–orbit coupling, with no atom moved.", "Coordinates of k are in the reciprocal axes of the conventional cell.", "The remaining notes are on the crystal's structure and ground state.", "The gap of a halide in r²SCAN+rVV10 is typically 25 to 35% too narrow, by our tests.", "With spin–orbit coupling a gap in r²SCAN+rVV10 is usually too narrow, so it needn't be nearer the real one than the gap without."], "structure": {"cell": {"a": 7.294, "c": 6.647}, "sites": [["Rb", "1a", 0, 0, 0], ["Sr", "1d", "1/3", "2/3", 0.5], ["Sb", "1f", "2/3", "1/3", 0.5], ["Cl", "6l", 0.382, 0.0225, 0.7311]], "relaxed_in": "r²SCAN+rVV10", "starting_structure": "a calculated one from the Alexandria database"}, "values": {"r²SCAN_gap_without_the_coupling_eV": 3.82, "r²SCAN_gap_with_the_coupling_eV": 3.52, "valence_top_at": "A", "conduction_bottom_at": "near k = (0.33, 0.33, 0.23)", "valence_spin_splitting_meV": 0, "valence_spin_splitting_coefficient_α_eV_Å": "under 0.05", "conduction_spin_splitting_meV": 220}, "ground_state": {"method": "r²SCAN+rVV10", "program": "dft", "energy_above_hull_meV_per_atom": 70, "magnetic_order": "none"}, "notes_on_the_results": {"notes": ["Without the coupling, neither edge is a threefold level that lies clear of the other bands, so no split-off energy is given.", "Spins at the valence edge: the band's two branches lie within 1 meV of each other. Near A they have no splitting that is linear in k, or one with a coefficient under 0.05 eV Å. The fit gives about 0.010, which is too small to be resolved here.", "Spins at the conduction edge: the band's two branches lie 218 meV apart, with their spins along [0 0 1]. The edge is a valley away from the k-points at which time reversal makes them meet, so it has no linear coefficient. Of such points the band comes nearest to the edge at A, 137 meV higher, near which its branches part by 2αk, with α of 0.19 eV Å along [0 0 1] and 0.10 across it."]}, "run_times": {"this_property": ["r²SCAN single point, 2 runs (9 atoms): 6 s (4×4×4 k-mesh) and 14 s (150 k-points) on 4 vCPUs.", "r²SCAN single point with band energies, 3 runs (9 atoms, 4×4×4 k-mesh): from 7 s (bands at 6 k-points) to 21 s (bands at 49 k-points) on 4 vCPUs, summing to 41 s.", "r²SCAN+SOC single point with band energies (9 atoms, 4×4×4 k-mesh, with a search for the band edges over many further k-points): 16 s on 16 vCPUs (AMD EPYC).", "Together these used 8.3 vCPU-minutes."]}}